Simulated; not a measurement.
{"formula": "InBr", "space_group": "Cmcm", "property": "electric field gradients and quadrupole couplings", "method": {"name": "r²SCAN+rVV10", "program": "our DFT code", "known_error": "In our tests on 74 crystals, 83 quadrupole couplings of various elements lay typically 10% from the measured ones, and within 25% four times in five, though small ones can be far off."}, "notes": ["The gradients are for atoms at rest. Vzz is the tensor's principal value of largest size. A coupling is the size of eQVzz/h, for the isotope's tabulated quadrupole moment Q (Stone, IAEA, INDC(NDS)-0833, 2021).", "Spin–orbit coupling is left out, which can move the gradients at and beside In. In our tests it moved some heavy elements' by next to nothing, and Bi's in Bi₂Se₃ by over half."], "caution": "The crystal's structure or ground state is in some doubt; see the notes after the results.", "values": {"sites": {"In": {"Vzz_1e21_V_per_m2": -5.1, "asymmetry": 0.66, "isotope": "115In", "quadrupole_coupling_size_MHz": 95.2, "highest_NQR_line_MHz": 15.3}, "Br": {"Vzz_1e21_V_per_m2": 0.77, "asymmetry": 0.25, "Vzz_axis": "along b (towards a neighbouring In)", "isotope": "79Br", "quadrupole_coupling_size_MHz": 5.75, "highest_NQR_line_MHz": 2.9}}}, "structure": {"cell": {"a": 4.514, "b": 12.203, "c": 4.518}, "sites": [["In", "4c", 0, 0.1041, 0.25], ["Br", "4c", 0, 0.3482, 0.25]], "relaxed_in": "r²SCAN+rVV10", "starting_structure": "a measured one from the Crystallography Open Database"}, "measured": ["The measured quadrupole coupling of its In atoms is 67 MHz, for ¹¹⁵In, at room temperature, by solid-state NMR, on a powder (Hamaed et al., Chemical Science, 2013).", "The measured asymmetry of the field gradient of its In atoms is 0.58 ± 0.08, at room temperature, by solid-state NMR, on a powder (Hamaed et al., Chemical Science, 2013)."], "ground_state": {"method": "r²SCAN+rVV10", "program": "our DFT code", "energy_above_hull_meV_per_atom": 0, "magnetic_order": "none"}, "notes_on_the_results": {"notes": ["By Löwdin's projections, Br's p orbital along the axis of Vzz holds 1.76 electrons, and the two across it 1.78 each on average. These counts move charge from anions to cations, so they compare only between sites with like neighbours, and to about 0.03 electron. In our tests an imbalance of under 0.2 electron followed the gradient poorly.", "The remaining notes are on the crystal's structure and ground state.", "The crystal's strongest bonds, judged by their lengths, formed separate groups or atoms before its relaxation, and now form a three-dimensional network.", "Only estimates put some other structures of this formula higher, so one may still be lower. They rest partly on a stored DFT result in VASP's r²SCAN, shifted by a fit to the scale of our DFT code's r²SCAN+rVV10, and partly on a structure that a learned potential relaxed, and DFT didn't.", "At its size, the gap in r²SCAN+rVV10 is typically 20 to 40% too narrow, by our tests, and can be under half the real one."]}, "run_times": {"this_property": ["Our DFT code, r²SCAN+rVV10 single point with electric field gradients (4 atoms, 288 k-points): 9 s on 4 vCPUs (AMD EPYC).", "Our DFT code, r²SCAN+rVV10 single point (4 atoms, 288 k-points): 10 s on 4 vCPUs (AMD EPYC).", "Together these used 76 vCPU-seconds."]}}